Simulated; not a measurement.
{"film": "amorphous InGaZnO₄ (cooled at 270 K/ps)", "defect": "one Cl in place of an O", "series": "Cl atoms in place of O in amorphous InGaZnO₄ (cooled at 270 K/ps), from site to site", "method": "Plane-wave PAW DFT in our DFT code, at the one k-point (¼, ¼, ¼) and at the film's own fixed lattice. r²SCAN found the structures, with the middle of a smooth cutoff at 330 eV in the searches and then at 540 eV. HSE06, DD-PBE0 and HISS are single points at those structures, at 510 eV. DD-PBE0 has 1/ε∞ = 0.279 of exact exchange, by the film's calculated ε∞, and HISS is a double range-separated hybrid. An even number of electrons was relaxed without spin, and then tested for a lower magnetic state in r²SCAN, but not in the hybrids. \"HSE06, relaxed\" is no single point, but has each structure converged again in HSE06. At each charge DFT relaxed starting structures about the site. Where a first round of those gave a form of the wanted sort, with an even number of electrons, a learned potential proposed more. The lowest form of that sort was taken, which needn't be the lowest in the cell. Where hops were searched, it then settled, step by step, into any lower minimum that it reaches with its charge kept, either over less than 0.2 eV or, if that minimum is no hop away, by a way no higher than its lowest hop. The film wasn't annealed about it. At +1 it's the ion Cl⁻ at the chosen O's site, or within 2.5 Å of it. At −1, r²SCAN searched for a form that traps two further electrons on metals, of which one lies within 4.2 Å of that site or of the ion. Where there is none, or the level (+1/−1) lies over the conduction edge, it's a shallow donor as far as this search shows, and any such trap is at most metastable. Its starts had the ion at or beside its site, so that form and level are for an ion that has had no time to diffuse away. Parting into a neutral vacancy and a distant ion is often lower, and is estimated apart, where both were calculated. That adds the vacancy's formation energy to that of the added ion that is its cell's lowest in r²SCAN, with no interaction or barrier. Charge 0 wasn't searched, since all three traps of one electron that we tested gave it to the band in a larger cell. A formation energy has the Fermi level at the same method's conduction edge, counts Cl from ½Cl₂ and O from ½O₂ at rest, and has Kumagai and Oba's correction for a charge's images. A level (q/q′) is the Fermi level at which those charges' lowest forms tie. Unless they say otherwise, levels are counted from the same method's conduction edge in the perfect cell, with its atoms at rest, so a positive one is in the band. The valence edge is that cell's highest filled level, and a level under it means that the holes would rather be in the band. Two charges' forms may lie at different places, and what is calculated from both then includes the energy of that move. The edges are from a 2×2×2 mesh through Γ. Electrons that spread over more than a quarter of the atoms are the band's, and give no value. Atoms' charges and spins, lengths and harmonic wavenumbers are r²SCAN's, the last with all but the defect's own atoms held. A free energy adds the ideal gases, those atoms' modes and an O₂'s spin states, less the chosen O's three modes for each O of the film that those atoms include or replace, and no other change in the film's vibrations or edges. To see whether the glass itself had relaxed, each of r²SCAN's forms was undone and relaxed, which can miss a gain. A form one hop away wasn't, and may include one. It's the end of a hop that was recorded, and others may end lower. In, Ga and Zn count as bonded to O, F or N within 2.65, 2.35 and 2.5 Å, and to Cl within 0.35 more. Two anions are bonded within 2.1 Å, or 2.3 with Cl. A metal's count of O leaves out an added O₂. Its bond to O is broken or made if it passes that length by 0.15 Å on both sides. Coordinates are in Å from the middle of the defect's anions, or from the O that has most of a lone hole, as are a form's distances to the chosen site and to other forms. The film's change leaves out any atom that is added or taken out, with its bonds.", "film's_making": "The film is modelled by 8 cubic, periodic and stoichiometric cells of 168 atoms, with no surface and no hydrogen of their own. A learned potential cooled each from a melt, at 270 K/ps from 1,900 to 700 K, at no pressure. r²SCAN relaxed the cells to zero pressure, though a cube keeps a shear stress of about 1 GPa, and aged them: it put a vacancy (neutral, and +2) or a proton at each O, or a hydride beside each metal atom, relaxed, undid that and relaxed again, and kept any form that was over 0.04 eV lower with no O–O or metal–metal bond. A wider search can still find lower ones. A sputtered or ALD film isn't made so, and its structure may differ.", "known_errors": "At 30 sites of ten such defects in three compositions, r²SCAN's search was repeated with up to twice the starts and other random shakes. Of their 55 forms, 51 kept their energy within 0.05 eV. The other four differed by 0.3 to 0.5 eV (20 to 35% of r²SCAN's mean gap), two each way, so a search can miss a lower form. The two that fell were among the five traps beside F or Cl, so the level (+1/−1) may well be too high, there by 0.15 eV. In cells four times as large, relaxed again in r²SCAN at the lower cutoff and with no new search, 55 formation energies moved by 0.13 eV, and 39 levels by 0.12 (root mean squares; both about 9% of that gap). Those of charged added O, of two holes and of two trapped electrons moved by up to 0.5. At the same structures, 16 r²SCAN levels differed in VASP by 0.04 eV, and 47 formation energies by 0.08 (root mean squares; 3 and 6% of that gap). At 15 sites this defect's formation energy at +1 was higher there, by 0.13 eV (9%) on average, for a reason that we haven't traced. From each method's conduction edge, 27 two-electron levels of added O, and of N, F or Cl in an O's place, lay on average 0.60 eV higher in r²SCAN than in the RPA with G₀W₀'s edge, and 0.42 higher in HSE06 (20 and 14% of G₀W₀'s gap). DD-PBE0's and HISS's differed from the RPA's by 2 and 4% of it (root mean squares).", "lab_check": "No energy or level of this defect in an amorphous film was compared with a measurement, so those and their trends with composition are unchecked. In crystals, the enthalpies of making ZnCl₂, GaCl₃ and InCl₃ from their metals' oxides and Cl₂, with O₂ given off, were compared with measured ones, at 298 K and with r²SCAN's harmonic modes. HSE06's were 0.06 eV off for each Cl (a root mean square; 25% of these small enthalpies), within our bar of 0.2 eV, r²SCAN's 28%, DD-PBE0's 24% and HISS's 9%. HSE06's changes between metals were off by 12% of the measured changes, within our bar of 50%. None has dispersion, which would lower these open crystals, so errors may cancel there. HSE06's gap of amorphous InGaZnO₄ is 21% under measured ones, and DD-PBE0's and HISS's are 8 to 9% over.", "cell": {"atoms": "In24 Ga24 Zn24 O96", "side_Å": 13.06, "film's_density_g/cm³": 5.75}, "site": "cell 1, site 118 (In2GaZn), an O that was chosen at random, apart from its cell's others", "that_O_in_the_perfect_film": {"its_metals_(and_how_many_O_each_has)": "Ga at 1.83 Å (4 O), Zn at 2.02 Å (4 O), In at 2.14 Å (5 O), In at 2.21 Å (6 O)", "Bader_charge_e": -1.29, "electron's_potential_energy_over_the_mean_at_O_eV": -0.36}, "cell's_gap_eV": {"r²SCAN": 1.52, "HSE06": 2.63, "DD-PBE0": 3.61, "HISS": 3.57, "HSE06, relaxed": 2.67}, "calculated_static_permittivity_in_the_correction": 12.3, "charges": [{"charge": "+1", "starting_structures": "26", "it_is": "a chloride ion", "its_anions": [{"atom": "Cl", "its_metals_(and_how_many_O_each_has)": "Ga at 2.21 Å (3 O), In at 2.57 Å (5 O), In at 2.65 Å (5 O)", "Bader_charge_e": -0.59}], "from_the_chosen_site_Å": 0.49, "film's_change": {"furthest_move": "Zn by 1.36 Å", "move_over_0.5_Å": "1 Zn and 1 O", "bonds_made": "4 Zn–O"}, "its_own_atoms'_wavenumbers_cm⁻¹": [317, 268, 202], "formation_energy_eV": {"r²SCAN": 2.58, "HSE06": 2.99, "DD-PBE0": 3.42, "HISS": 3.63, "HSE06, relaxed": 2.99}, "of_which_the_images'_correction_in_r²SCAN_eV": 0.1, "to_add_for_a_free_energy_eV": {"against": "1 bar of Cl₂ and 0.2 bar of O₂", "100 °C": -0.03}}, {"charge": "−1", "starting_structures": "43, of which 27 shared their charge with a band, or had no bond to hold it", "it_is": "a chloride ion, with two electrons trapped near it", "its_anions": [{"atom": "Cl", "its_metals_(and_how_many_O_each_has)": "Ga at 2.22 Å (3 O), Zn at 2.44 Å (3 O), In at 2.67 Å (5 O)", "Bader_charge_e": -0.58}], "trapped_electrons": {"of_the_highest_filled_level": "In with 3 O has 37% (and gains 0.99 e)"}, "from_the_chosen_site_Å": 0.58, "film's_change": {"furthest_move": "In by 2.97 Å", "move_over_0.5_Å": "1 In and 4 O", "bonds_broken": "2 In–O", "bonds_made": "3 In–O and 1 Ga–O"}, "its_own_atoms'_wavenumbers_cm⁻¹": [316, 226, 192], "trapped_electrons'_Kohn–Sham_level_from_the_conduction_edge_eV": {"r²SCAN": -0.33, "HSE06": -0.84, "DD-PBE0": -1.68, "HISS": -1.24, "HSE06, relaxed": -0.95}, "formation_energy_eV": {"r²SCAN": 3.74, "HSE06": 3.72, "DD-PBE0": 3.37, "HISS": 3.82, "HSE06, relaxed": 3.69}, "of_which_the_images'_correction_in_r²SCAN_eV": 0.06, "to_add_for_a_free_energy_eV": {"against": "1 bar of Cl₂ and 0.2 bar of O₂", "100 °C": -0.04}}], "between_the_charges'_forms_in_r²SCAN_Å": {"+1 and −1": 0.7}, "levels_from_the_conduction_edge_eV": {"(+1/−1)": {"r²SCAN": 0.58, "HSE06": 0.37, "DD-PBE0": -0.03, "HISS": 0.09, "HSE06, relaxed": 0.35}}, "stablest_of_these_charges_at_the_conduction_edge,_before_any_hop": {"r²SCAN": "+1", "HSE06": "+1", "DD-PBE0": "−1", "HISS": "+1", "HSE06, relaxed": "+1"}, "those_methods_agree_on_it": false, "formation_energy_of_this_site's_bare_vacancy,_before_any_settling_elsewhere,_by_charge_eV": {"+2": {"r²SCAN": 4.02, "HSE06": 4.37, "DD-PBE0": 5.28, "HISS": 5.6, "HSE06, relaxed": 4.4}, "0": {"r²SCAN": 4.2, "HSE06": 3.98, "DD-PBE0": 4.06, "HISS": 4.48, "HSE06, relaxed": 3.97}}, "energy_of_filling_it_from_½Cl₂,_with_electrons_at_the_conduction_edge_eV": {"from charge 0 to +1": {"r²SCAN": -1.62, "HSE06": -0.99, "DD-PBE0": -0.63, "HISS": -0.84, "HSE06, relaxed": -0.98}, "from charge +2 to +1": {"r²SCAN": -1.44, "HSE06": -1.38, "DD-PBE0": -1.86, "HISS": -1.97, "HSE06, relaxed": -1.42}}, "if_it_parts_into_that_vacancy_and_a_distant_ion": {"added_ions_compared_in_this_cell": 1}, "notes": ["At charge −1, in r²SCAN, the highest filled level lies within 0.55 eV of the conduction edge, so in a larger cell the band may take its electrons.", "In r²SCAN, HSE06, HISS and relaxed HSE06 it's a shallow donor here, unless the ion can leave its site behind, and this form at −1 is at most metastable."], "note_on_the_runs": "A run of rough relaxations has up to four, with the time of all and the steps of the longest.", "run_times": ["rough r²SCAN relaxations of a search, in our DFT code, 29 runs (168 atoms): 97 to 1,700 s each on 4 vCPUs (AMD EPYC, Intel Xeon).", "relaxations with a learned potential, and not DFT (168 atoms): 6 s on one shared H100.", "r²SCAN relaxation and single point, in our DFT code, 3 runs (168 atoms): 175 to 501 s each on 8 vCPUs (AMD EPYC, Intel Xeon).", "single points in HSE06, DD-PBE0, HISS, with the search for lower states, in our DFT code, 2 runs (168 atoms): 63 to 69 s each on one H100.", "HSE06 relaxation and single point, in our DFT code, 2 runs (168 atoms): 27 to 28 s each on one H100.", "r²SCAN force constants by finite differences, in our DFT code, 3 runs (168 atoms): 157 to 325 s each on 8 vCPUs (AMD EPYC, Intel Xeon).", "the molecule Cl₂ in each method, with its modes, in our DFT code (2 atoms): 148 s on 8 vCPUs (AMD EPYC).", "the molecule O₂ in each method, in our DFT code (2 atoms): 69 s on one H200.", "rough r²SCAN relaxations of a search, in our DFT code (168 atoms): 43 s on 8 vCPUs (AMD EPYC).", "r²SCAN relaxation and single point, in our DFT code (168 atoms): 14 s on one H100.", "single points in HSE06, DD-PBE0, HISS, with the search for lower states, in our DFT code (168 atoms): 38 s on one H200.", "HSE06 relaxation and single point, in our DFT code (168 atoms): 26 s on one H200.", "single points in r²SCAN, HSE06, DD-PBE0, HISS, with the search for lower states, in our DFT code (168 atoms): 129 s on one H100.", "single points in HSE06, with the search for lower states, in our DFT code (168 atoms): 36 s on one H200."]}